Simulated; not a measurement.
{"material": "amorphous Al₀.₆La₀.₄O₁.₅ on 4H-SiC", "family": "amorphous insulators on GaN and silicon carbide", "design": {"channel": "4H-SiC", "host": "Al", "guest": "La", "share": 0.4, "nitrogen": 0}, "what": "one periodic stack of amorphous Al₀.₆La₀.₄O₁.₅ and 4H-SiC(0001), with two interfaces", "formula": "Al24La16C120H24O72Si120", "method": "Quenched from the melt with the learned potential PET-MAD, and partly relaxed in r²SCAN with the channel's inner planes held. The barriers use this stack's line-up, HSE06 edges for the channel, and dielectric-dependent PBE0 edges for the vibrating glass. The channel is two mirrored halves, whose backs are capped with hydrogen and face each other across a gap.", "check_against_measurements": {"summary": "Barriers for holes were compared with 18 photoemission values from three groups, mostly of simple oxides on GaN. A change of insulator within one group's values was 0.63 eV off, against 1.03 eV for predicting no change, but among the metal oxides alone it was hardly better than predicting no change. Barriers for electrons failed the same check (1.6 eV off, no better than no change), and oxynitrides, the interface's own dipole and the other properties are unchecked.", "properties": {"barrier for holes": {"bar": "missed, with an error in a change of 0.63 eV, where 0.5 was allowed and predicting no change gives 1.03", "least_change_taken_as_resolved": "0.65 eV"}}, "failed": {"barrier for electrons": "an error in a change of 1.63 eV, against a bar of 0.50 and 1.60 for predicting no change"}}, "known_limit": "Against 12 measured cases on GaN and SiC, ten of this method's conduction edges were within about 0.8 eV, as often high as low. MgO's was about 3 eV too low, and that of an oxide of Al and Ti 1.5 eV too high. So a change in the barrier for electrons between insulators was no better than predicting none.", "caveats": ["By our own rule, a cell is partly crystallised if its cations' strongest Bragg peak is over half a perfect crystal's. Glassy ones have 0.15 to 0.4 of it, and some lie between.", "The hybrid's gaps of these glasses can miss those of real films by about 2 eV either way. Silica's is 9.9 eV against a measured 8.9 (Afanas'ev and Stesmans, 2000), and MgO's barriers on GaN are 2.3 eV for holes and 0.1 for electrons, against a measured 1.2 and 2.8 (Supardan and colleagues, 2019)."], "against_photoemission": "This very pair wasn't compared. In the check's Al₂O₃ on 4H-SiC, the insulator's conduction edge over the channel's valence edge is 0.82 eV below one group's measured value, and the barrier for holes is 0.71 eV above one group's measured value. This design may miss by another amount.", "quench_ps": 13.8, "partly_crystallised": false, "strongest_bragg_peak_of_the_cations": 0.263, "barriers_ev": {"electrons": 1.25, "holes": 1.936}, "r2scan_gap_at_one_k_point_ev": 2.157, "largest_force_left_ev_angstrom": 0.409, "structure_from_learned_potential": {"lattice_angstrom": [[9.228, 5.328, 0.0], [-9.228, 5.328, 0.0], [0.0, 0.0, 45.629]], "sites_fractional": [["Si", 0.9992, 0.5025, 0.6012], ["Si", 0.1591, 0.8284, 0.6022], ["Si", 0.0058, 0.0123, 0.6014], ["Si", 0.1706, 0.3404, 0.5991], ["Si", 0.3365, 0.6711, 0.6022], ["Si", 0.3337, 0.1686, 0.5991], ["Si", 0.5051, 0.5082, 0.599], ["Si", 0.6714, 0.8417, 0.5985], ["Si", 0.4988, 0.0006, 0.6006], ["Si", 0.6635, 0.3295, 0.601], ["Si", 0.8365, 0.6711, 0.5981], ["Si", 0.8329, 0.1731, 0.6013], ["C", 0.1679, 0.6669, 0.5878], ["C", 0.3298, 0.998, 0.5876], ["C", 0.1706, 0.1733, 0.5859], ["C", 0.3376, 0.507, 0.5867], ["C", 0.5003, 0.8357, 0.5872], ["C", 0.502, 0.3374, 0.5873], ["C", 0.6703, 0.6721, 0.5856], ["C", 0.8376, 0.0087, 0.587], ["C", 0.6648, 0.1666, 0.5864], ["C", 0.8318, 0.4997, 0.5871], ["C", 0.0012, 0.8402, 0.587], ["C", 0.001, 0.3375, 0.5873], ["Si", 0.167, 0.6665, 0.5459], ["Si", 0.3321, 0.9989, 0.5457], ["Si", 0.1671, 0.1674, 0.5449], ["Si", 0.3339, 0.5015, 0.5452], ["Si", 0.4994, 0.8336, 0.5454], ["Si", 0.5005, 0.334, 0.5453], ["Si", 0.6673, 0.6675, 0.5445], ["Si", 0.8344, 0.002, 0.5455], ["Si", 0.6663, 0.1664, 0.5453], ["Si", 0.8329, 0.4993, 0.5453], ["Si", 0.0006, 0.8351, 0.5454], ["Si", 0.9999, 0.3341, 0.5455], ["C", 0.1667, 0.5, 0.5317], ["C", 0.3333, 0.8333, 0.5317], ["C", 0.1667, 1.0, 0.5317], ["C", 0.3333, 0.3333, 0.5317], ["C", 0.5, 0.6667, 0.5317], ["C", 0.5, 0.1667, 0.5317], ["C", 0.6667, 0.5, 0.5317], ["C", 0.8333, 0.8333, 0.5317], ["C", 0.6667, 1.0, 0.5317], ["C", 0.8333, 0.3333, 0.5317], ["C", 0.0, 0.6667, 0.5317], ["C", 0.0, 0.1667, 0.5317], ["Si", 0.1667, 0.5, 0.4902], ["Si", 0.3333, 0.8333, 0.4902], ["Si", 0.1667, 1.0, 0.4902], ["Si", 0.3333, 0.3333, 0.4902], ["Si", 0.5, 0.6667, 0.4902], ["Si", 0.5, 0.1667, 0.4902], ["Si", 0.6667, 0.5, 0.4902], ["Si", 0.8333, 0.8333, 0.4902], ["Si", 0.6667, 1.0, 0.4902], ["Si", 0.8333, 0.3333, 0.4902], ["Si", 0.0, 0.6667, 0.4902], ["Si", 0.0, 0.1667, 0.4902], ["C", 0.1667, 0.6667, 0.4764], ["C", 0.3333, 0.0, 0.4764], ["C", 0.1667, 0.1667, 0.4764], ["C", 0.3333, 0.5, 0.4764], ["C", 0.5, 0.8333, 0.4764], ["C", 0.5, 0.3333, 0.4764], ["C", 0.6667, 0.6667, 0.4764], ["C", 0.8333, 0.0, 0.4764], ["C", 0.6667, 0.1667, 0.4764], ["C", 0.8333, 0.5, 0.4764], ["C", 0.0, 0.8333, 0.4764], ["C", 0.0, 0.3333, 0.4764], ["Si", 0.1667, 0.6667, 0.435], ["Si", 0.3333, 0.0, 0.435], ["Si", 0.1667, 0.1667, 0.435], ["Si", 0.3333, 0.5, 0.435], ["Si", 0.5, 0.8333, 0.435], ["Si", 0.5, 0.3333, 0.435], ["Si", 0.6667, 0.6667, 0.435], ["Si", 0.8333, 0.0, 0.435], ["Si", 0.6667, 0.1667, 0.435], ["Si", 0.8333, 0.5, 0.435], ["Si", 0.0, 0.8333, 0.435], ["Si", 0.0, 0.3333, 0.435], ["C", 1.0, 0.5, 0.4214], ["C", 0.1667, 0.8333, 0.4214], ["C", 0.0, 0.0, 0.4214], ["C", 0.1667, 0.3333, 0.4214], ["C", 0.3333, 0.6667, 0.4214], ["C", 0.3333, 0.1667, 0.4214], ["C", 0.5, 0.5, 0.4214], ["C", 0.6667, 0.8333, 0.4214], ["C", 0.5, 1.0, 0.4214], ["C", 0.6667, 0.3333, 0.4214], ["C", 0.8333, 0.6667, 0.4214], ["C", 0.8333, 0.1667, 0.4214], ["Si", 1.0, 0.5, 0.3799], ["Si", 0.1667, 0.8333, 0.3799], ["Si", 0.0, 0.0, 0.3799], ["Si", 0.1667, 0.3333, 0.3799], ["Si", 0.3333, 0.6667, 0.3799], ["Si", 0.3333, 0.1667, 0.3799], ["Si", 0.5, 0.5, 0.3799], ["Si", 0.6667, 0.8333, 0.3799], ["Si", 0.5, 1.0, 0.3799], ["Si", 0.6667, 0.3333, 0.3799], ["Si", 0.8333, 0.6667, 0.3799], ["Si", 0.8333, 0.1667, 0.3799], ["C", 0.1667, 0.6667, 0.366], ["C", 0.3333, 0.0, 0.366], ["C", 0.1667, 0.1667, 0.366], ["C", 0.3333, 0.5, 0.366], ["C", 0.5, 0.8333, 0.366], ["C", 0.5, 0.3333, 0.366], ["C", 0.6667, 0.6667, 0.366], ["C", 0.8333, 0.0, 0.366], ["C", 0.6667, 0.1667, 0.366], ["C", 0.8333, 0.5, 0.366], ["C", 0.0, 0.8333, 0.366], ["C", 0.0, 0.3333, 0.366], ["H", 0.1667, 0.6667, 0.3426], ["H", 0.3333, 0.0, 0.3426], ["H", 0.1667, 0.1667, 0.3426], ["H", 0.3333, 0.5, 0.3426], ["H", 0.5, 0.8333, 0.3426], ["H", 0.5, 0.3333, 0.3426], ["H", 0.6667, 0.6667, 0.3426], ["H", 0.8333, 0.0, 0.3426], ["H", 0.6667, 0.1667, 0.3426], ["H", 0.8333, 0.5, 0.3426], ["H", 0.0, 0.8333, 0.3426], ["H", 0.0, 0.3333, 0.3426], ["Si", 0.0008, 0.4986, 0.9996], ["Si", 0.165, 0.8342, 0.998], ["Si", 0.0033, 0.0044, 0.9976], ["Si", 0.1694, 0.3343, 0.0012], ["Si", 0.3313, 0.6658, 0.999], ["Si", 0.336, 0.169, 0.9974], ["Si", 0.502, 0.5047, 0.0001], ["Si", 0.6682, 0.8388, 0.0018], ["Si", 0.5012, 0.9995, 0.9997], ["Si", 0.6697, 0.3337, 0.0014], ["Si", 0.8334, 0.6717, 0.0006], ["Si", 0.8351, 0.168, 0.0006], ["C", 0.1653, 0.6669, 0.0128], ["C", 0.3343, 0.0012, 0.012], ["C", 0.17, 0.1677, 0.0131], ["C", 0.3353, 0.5022, 0.0139], ["C", 0.4981, 0.8325, 0.0135], ["C", 0.5019, 0.336, 0.0126], ["C", 0.667, 0.6704, 0.0144], ["C", 0.8363, 0.0032, 0.0136], ["C", 0.6674, 0.166, 0.0143], ["C", 0.8363, 0.5036, 0.0132], ["C", 0.001, 0.8367, 0.013], ["C", 0.0007, 0.3338, 0.0139], ["Si", 0.1662, 0.6668, 0.0547], ["Si", 0.3332, 0.0003, 0.0544], ["Si", 0.1674, 0.1663, 0.0547], ["Si", 0.3338, 0.5006, 0.0553], ["Si", 0.4991, 0.8329, 0.0552], ["Si", 0.4996, 0.3334, 0.0548], ["Si", 0.6666, 0.6673, 0.0557], ["Si", 0.8344, 0.0007, 0.0553], ["Si", 0.6665, 0.1661, 0.0555], ["Si", 0.8345, 0.5011, 0.0552], ["Si", 0.0006, 0.8344, 0.0547], ["Si", 1.0, 0.3334, 0.0555], ["C", 0.1667, 0.5, 0.0689], ["C", 0.3333, 0.8333, 0.0689], ["C", 0.1667, 1.0, 0.0689], ["C", 0.3333, 0.3333, 0.0689], ["C", 0.5, 0.6667, 0.0689], ["C", 0.5, 0.1667, 0.0689], ["C", 0.6667, 0.5, 0.0689], ["C", 0.8333, 0.8333, 0.0689], ["C", 0.6667, 1.0, 0.0689], ["C", 0.8333, 0.3333, 0.0689], ["C", 0.0, 0.6667, 0.0689], ["C", 0.0, 0.1667, 0.0689], ["Si", 0.1667, 0.5, 0.1104], ["Si", 0.3333, 0.8333, 0.1104], ["Si", 0.1667, 1.0, 0.1104], ["Si", 0.3333, 0.3333, 0.1104], ["Si", 0.5, 0.6667, 0.1104], ["Si", 0.5, 0.1667, 0.1104], ["Si", 0.6667, 0.5, 0.1104], ["Si", 0.8333, 0.8333, 0.1104], ["Si", 0.6667, 1.0, 0.1104], ["Si", 0.8333, 0.3333, 0.1104], ["Si", 0.0, 0.6667, 0.1104], ["Si", 0.0, 0.1667, 0.1104], ["C", 0.1667, 0.6667, 0.1242], ["C", 0.3333, 0.0, 0.1242], ["C", 0.1667, 0.1667, 0.1242], ["C", 0.3333, 0.5, 0.1242], ["C", 0.5, 0.8333, 0.1242], ["C", 0.5, 0.3333, 0.1242], ["C", 0.6667, 0.6667, 0.1242], ["C", 0.8333, 0.0, 0.1242], ["C", 0.6667, 0.1667, 0.1242], ["C", 0.8333, 0.5, 0.1242], ["C", 0.0, 0.8333, 0.1242], ["C", 0.0, 0.3333, 0.1242], ["Si", 0.1667, 0.6667, 0.1656], ["Si", 0.3333, 0.0, 0.1656], ["Si", 0.1667, 0.1667, 0.1656], ["Si", 0.3333, 0.5, 0.1656], ["Si", 0.5, 0.8333, 0.1656], ["Si", 0.5, 0.3333, 0.1656], ["Si", 0.6667, 0.6667, 0.1656], ["Si", 0.8333, 0.0, 0.1656], ["Si", 0.6667, 0.1667, 0.1656], ["Si", 0.8333, 0.5, 0.1656], ["Si", 0.0, 0.8333, 0.1656], ["Si", 0.0, 0.3333, 0.1656], ["C", 1.0, 0.5, 0.1792], ["C", 0.1667, 0.8333, 0.1792], ["C", 0.0, 0.0, 0.1792], ["C", 0.1667, 0.3333, 0.1792], ["C", 0.3333, 0.6667, 0.1792], ["C", 0.3333, 0.1667, 0.1792], ["C", 0.5, 0.5, 0.1792], ["C", 0.6667, 0.8333, 0.1792], ["C", 0.5, 1.0, 0.1792], ["C", 0.6667, 0.3333, 0.1792], ["C", 0.8333, 0.6667, 0.1792], ["C", 0.8333, 0.1667, 0.1792], ["Si", 1.0, 0.5, 0.2207], ["Si", 0.1667, 0.8333, 0.2207], ["Si", 0.0, 0.0, 0.2207], ["Si", 0.1667, 0.3333, 0.2207], ["Si", 0.3333, 0.6667, 0.2207], ["Si", 0.3333, 0.1667, 0.2207], ["Si", 0.5, 0.5, 0.2207], ["Si", 0.6667, 0.8333, 0.2207], ["Si", 0.5, 1.0, 0.2207], ["Si", 0.6667, 0.3333, 0.2207], ["Si", 0.8333, 0.6667, 0.2207], ["Si", 0.8333, 0.1667, 0.2207], ["C", 0.1667, 0.6667, 0.2345], ["C", 0.3333, 0.0, 0.2345], ["C", 0.1667, 0.1667, 0.2345], ["C", 0.3333, 0.5, 0.2345], ["C", 0.5, 0.8333, 0.2345], ["C", 0.5, 0.3333, 0.2345], ["C", 0.6667, 0.6667, 0.2345], ["C", 0.8333, 0.0, 0.2345], ["C", 0.6667, 0.1667, 0.2345], ["C", 0.8333, 0.5, 0.2345], ["C", 0.0, 0.8333, 0.2345], ["C", 0.0, 0.3333, 0.2345], ["H", 0.1667, 0.6667, 0.258], ["H", 0.3333, 0.0, 0.258], ["H", 0.1667, 0.1667, 0.258], ["H", 0.3333, 0.5, 0.258], ["H", 0.5, 0.8333, 0.258], ["H", 0.5, 0.3333, 0.258], ["H", 0.6667, 0.6667, 0.258], ["H", 0.8333, 0.0, 0.258], ["H", 0.6667, 0.1667, 0.258], ["H", 0.8333, 0.5, 0.258], ["H", 0.0, 0.8333, 0.258], ["H", 0.0, 0.3333, 0.258], ["O", 0.8335, 0.4929, 0.7937], ["O", 0.0991, 0.9482, 0.9053], ["Al", 0.1183, 0.7296, 0.7196], ["Al", 0.4726, 0.1478, 0.6577], ["O", 0.3829, 0.213, 0.9033], ["Al", 0.1281, 0.2445, 0.8337], ["O", 0.1709, 0.3464, 0.9655], ["La", 0.6225, 0.6892, 0.8636], ["O", 0.5699, 0.4681, 0.8429], ["O", 0.1623, 0.429, 0.9118], ["O", 0.7088, 0.3479, 0.7401], ["La", 0.4858, 0.0516, 0.7359], ["O", 0.1504, 0.2336, 0.7614], ["O", 0.9742, 0.4996, 0.6375], ["O", 0.2264, 0.916, 0.7283], ["O", 0.826, 0.1669, 0.9636], ["O", 0.1918, 0.3532, 0.635], ["O", 0.0262, 0.769, 0.6906], ["O", 0.6723, 0.8471, 0.9646], ["Al", 0.1924, 0.1925, 0.6552], ["O", 0.2395, 0.7203, 0.807], ["O", 0.6798, 0.8744, 0.8229], ["O", 0.6397, 0.9157, 0.9103], ["O", 0.1247, 0.7906, 0.6367], ["O", 0.331, 0.3486, 0.6738], ["Al", 0.3582, 0.5071, 0.6567], ["O", 0.0667, 0.9618, 0.7824], ["Al", 0.5131, 0.7527, 0.7639], ["Al", 0.2186, 0.1379, 0.7814], ["La", 0.2039, 0.5002, 0.7832], ["O", 0.6757, 0.6385, 0.9131], ["O", 0.2758, 0.2467, 0.8139], ["O", 0.8307, 0.6704, 0.6349], ["Al", 0.2881, 0.6001, 0.7116], ["O", 0.0216, 0.6034, 0.7456], ["O", 0.54, 0.235, 0.6919], ["O", 0.1914, 0.7351, 0.9078], ["Al", 0.8301, 0.3461, 0.6587], ["Al", 0.6763, 0.4044, 0.7063], ["O", 0.7761, 0.1163, 0.8605], ["O", 0.818, 0.4923, 0.6791], ["La", 0.4032, 0.1892, 0.8536], ["La", 0.0484, 0.7549, 0.8116], ["O", 0.4581, 0.5893, 0.7845], ["Al", 0.3795, 0.848, 0.6686], ["Al", 0.8193, 0.3232, 0.9424], ["O", 0.3374, 0.1716, 0.6355], ["O", 0.3471, 0.6692, 0.6392], ["Al", 0.9731, 0.2894, 0.7223], ["La", 0.4732, 0.901, 0.8251], ["Al", 0.1713, 0.9511, 0.6932], ["La", 0.8887, 0.0228, 0.7689], ["La", 0.3164, 0.3008, 0.7217], ["La", 0.5757, 0.3831, 0.9273], ["Al", 0.6074, 0.6641, 0.7117], ["Al", 0.6891, 0.6929, 0.6495], ["Al", 0.9664, 0.6543, 0.6589], ["O", 0.4272, 0.7117, 0.8566], ["La", 0.7764, 0.0143, 0.6794], ["O", 0.6587, 0.7814, 0.7415], ["Al", 0.0721, 0.9768, 0.8687], ["O", 0.3279, 0.9841, 0.6745], ["O", 0.942, 0.3254, 0.7593], ["O", 0.5476, 0.931, 0.7724], ["O", 0.386, 0.1879, 0.7627], ["O", 0.8145, 0.6765, 0.9647], ["O", 0.9591, 0.1273, 0.8167], ["O", 0.3144, 0.6511, 0.9633], ["O", 0.869, 0.2777, 0.6905], ["O", 0.8881, 0.8929, 0.8586], ["O", 0.3444, 0.1767, 0.9614], ["Al", 0.8312, 0.0067, 0.8416], ["O", 0.0069, 0.0162, 0.9624], ["O", 0.5354, 0.9285, 0.692], ["O", 0.4921, 0.999, 0.6368], ["O", 0.1207, 0.4049, 0.8316], ["O", 0.8293, 0.1922, 0.6368], ["O", 0.1599, 0.4175, 0.7161], ["O", 0.7314, 0.7562, 0.6843], ["O", 0.6871, 0.3317, 0.9659], ["O", 0.2306, 0.7026, 0.692], ["O", 0.6501, 0.3011, 0.6372], ["O", 0.4338, 0.6095, 0.6915], ["La", 0.9728, 0.7, 0.9234], ["O", 0.1475, 0.0972, 0.6894], ["Al", 0.6712, 0.0065, 0.9444], ["La", 0.3376, 0.9632, 0.9242], ["O", 0.6824, 0.8402, 0.6341], ["O", 0.4829, 0.0255, 0.8741], ["O", 0.5834, 0.4933, 0.7185], ["O", 0.8255, 0.4493, 0.9158], ["O", 0.6897, 0.1682, 0.9205], ["Al", 0.1741, 0.4959, 0.9467], ["Al", 0.6486, 0.0572, 0.889], ["Al", 0.8712, 0.4441, 0.7592], ["O", 0.5155, 0.9922, 0.9637], ["O", 0.5198, 0.5273, 0.9638], ["O", 0.3449, 0.6838, 0.7449], ["O", 0.1356, 0.1681, 0.8674], ["O", 0.1577, 0.8303, 0.9625], ["O", 0.5882, 0.2292, 0.8196], ["Al", 0.6668, 0.6916, 0.9486], ["O", 0.906, 0.0998, 0.7225], ["La", 0.8343, 0.3522, 0.8351], ["O", 0.0293, 0.0491, 0.6364], ["La", 0.1907, 0.5855, 0.8717], ["La", 0.1553, 0.1828, 0.9262], ["La", 0.5666, 0.4186, 0.794], ["O", 0.5215, 0.5408, 0.6357], ["O", 0.9784, 0.5793, 0.8501], ["O", 0.9993, 0.4755, 0.9619], ["O", 0.1845, 0.9476, 0.8446]]}, "structure_after_r2scan": {"lattice_angstrom": [[9.228, 5.328, 0.0], [-9.228, 5.328, 0.0], [0.0, 0.0, 45.629]], "sites_fractional": [["Si", 0.9972, 0.4977, 0.6017], ["Si", 0.1556, 0.8235, 0.603], ["Si", 0.0033, 0.0077, 0.6016], ["Si", 0.1696, 0.3359, 0.5999], ["Si", 0.335, 0.6687, 0.6031], ["Si", 0.3329, 0.1623, 0.5997], ["Si", 0.5022, 0.5029, 0.5992], ["Si", 0.67, 0.8366, 0.5992], ["Si", 0.5005, 0.9982, 0.6008], ["Si", 0.6627, 0.3254, 0.6016], ["Si", 0.8341, 0.6662, 0.5988], ["Si", 0.8317, 0.1688, 0.6015], ["C", 0.1663, 0.6635, 0.5884], ["C", 0.329, 0.9932, 0.5879], ["C", 0.1699, 0.1692, 0.5864], ["C", 0.3355, 0.5039, 0.5872], ["C", 0.4998, 0.832, 0.5875], ["C", 0.5001, 0.3331, 0.5877], ["C", 0.6682, 0.6674, 0.5859], ["C", 0.8354, 0.0041, 0.5872], ["C", 0.6652, 0.1645, 0.5862], ["C", 0.8309, 0.4966, 0.5874], ["C", 0.9986, 0.8362, 0.5873], ["C", 0.0007, 0.3339, 0.5877], ["Si", 0.1669, 0.6659, 0.5462], ["Si", 0.3318, 0.9978, 0.546], ["Si", 0.1671, 0.1668, 0.5453], ["Si", 0.3336, 0.5012, 0.5455], ["Si", 0.4993, 0.8329, 0.5457], ["Si", 0.5003, 0.3332, 0.5456], ["Si", 0.6671, 0.6668, 0.5448], ["Si", 0.8339, 0.0012, 0.5457], ["Si", 0.6664, 0.1662, 0.5454], ["Si", 0.8327, 0.4987, 0.5456], ["Si", 0.0002, 0.8345, 0.5457], ["Si", 0.9999, 0.3336, 0.5458], ["C", 0.1667, 0.5, 0.5317], ["C", 0.3333, 0.8333, 0.5317], ["C", 0.1667, 1.0, 0.5317], ["C", 0.3333, 0.3333, 0.5317], ["C", 0.5, 0.6667, 0.5317], ["C", 0.5, 0.1667, 0.5317], ["C", 0.6667, 0.5, 0.5317], ["C", 0.8333, 0.8333, 0.5317], ["C", 0.6667, 1.0, 0.5317], ["C", 0.8333, 0.3333, 0.5317], ["C", 0.0, 0.6667, 0.5317], ["C", 0.0, 0.1667, 0.5317], ["Si", 0.1667, 0.5, 0.4902], ["Si", 0.3333, 0.8333, 0.4902], ["Si", 0.1667, 1.0, 0.4902], ["Si", 0.3333, 0.3333, 0.4902], ["Si", 0.5, 0.6667, 0.4902], ["Si", 0.5, 0.1667, 0.4902], ["Si", 0.6667, 0.5, 0.4902], ["Si", 0.8333, 0.8333, 0.4902], ["Si", 0.6667, 1.0, 0.4902], ["Si", 0.8333, 0.3333, 0.4902], ["Si", 0.0, 0.6667, 0.4902], ["Si", 0.0, 0.1667, 0.4902], ["C", 0.1667, 0.6667, 0.4764], ["C", 0.3333, 0.0, 0.4764], ["C", 0.1667, 0.1667, 0.4764], ["C", 0.3333, 0.5, 0.4764], ["C", 0.5, 0.8333, 0.4764], ["C", 0.5, 0.3333, 0.4764], ["C", 0.6667, 0.6667, 0.4764], ["C", 0.8333, 0.0, 0.4764], ["C", 0.6667, 0.1667, 0.4764], ["C", 0.8333, 0.5, 0.4764], ["C", 0.0, 0.8333, 0.4764], ["C", 0.0, 0.3333, 0.4764], ["Si", 0.1667, 0.6667, 0.435], ["Si", 0.3333, 0.0, 0.435], ["Si", 0.1667, 0.1667, 0.435], ["Si", 0.3333, 0.5, 0.435], ["Si", 0.5, 0.8333, 0.435], ["Si", 0.5, 0.3333, 0.435], ["Si", 0.6667, 0.6667, 0.435], ["Si", 0.8333, 0.0, 0.435], ["Si", 0.6667, 0.1667, 0.435], ["Si", 0.8333, 0.5, 0.435], ["Si", 0.0, 0.8333, 0.435], ["Si", 0.0, 0.3333, 0.435], ["C", 1.0, 0.5, 0.4214], ["C", 0.1667, 0.8333, 0.4214], ["C", 0.0, 0.0, 0.4214], ["C", 0.1667, 0.3333, 0.4214], ["C", 0.3333, 0.6667, 0.4214], ["C", 0.3333, 0.1667, 0.4214], ["C", 0.5, 0.5, 0.4214], ["C", 0.6667, 0.8333, 0.4214], ["C", 0.5, 1.0, 0.4214], ["C", 0.6667, 0.3333, 0.4214], ["C", 0.8333, 0.6667, 0.4214], ["C", 0.8333, 0.1667, 0.4214], ["Si", 1.0, 0.5, 0.3799], ["Si", 0.1667, 0.8333, 0.3799], ["Si", 0.0, 0.0, 0.3799], ["Si", 0.1667, 0.3333, 0.3799], ["Si", 0.3333, 0.6667, 0.3799], ["Si", 0.3333, 0.1667, 0.3799], ["Si", 0.5, 0.5, 0.3799], ["Si", 0.6667, 0.8333, 0.3799], ["Si", 0.5, 1.0, 0.3799], ["Si", 0.6667, 0.3333, 0.3799], ["Si", 0.8333, 0.6667, 0.3799], ["Si", 0.8333, 0.1667, 0.3799], ["C", 0.1667, 0.6667, 0.366], ["C", 0.3333, 0.0, 0.366], ["C", 0.1667, 0.1667, 0.366], ["C", 0.3333, 0.5, 0.366], ["C", 0.5, 0.8333, 0.366], ["C", 0.5, 0.3333, 0.366], ["C", 0.6667, 0.6667, 0.366], ["C", 0.8333, 0.0, 0.366], ["C", 0.6667, 0.1667, 0.366], ["C", 0.8333, 0.5, 0.366], ["C", 0.0, 0.8333, 0.366], ["C", 0.0, 0.3333, 0.366], ["H", 0.1667, 0.6667, 0.3426], ["H", 0.3333, 0.0, 0.3426], ["H", 0.1667, 0.1667, 0.3426], ["H", 0.3333, 0.5, 0.3426], ["H", 0.5, 0.8333, 0.3426], ["H", 0.5, 0.3333, 0.3426], ["H", 0.6667, 0.6667, 0.3426], ["H", 0.8333, 0.0, 0.3426], ["H", 0.6667, 0.1667, 0.3426], ["H", 0.8333, 0.5, 0.3426], ["H", 0.0, 0.8333, 0.3426], ["H", 0.0, 0.3333, 0.3426], ["Si", 0.9983, 0.4949, 0.9984], ["Si", 0.1615, 0.8295, 0.9987], ["Si", 0.0013, 0.0033, 0.998], ["Si", 0.1679, 0.3353, 0.9996], ["Si", 0.3309, 0.6634, 0.999], ["Si", 0.3334, 0.1677, 0.9979], ["Si", 0.5011, 0.5042, 0.9996], ["Si", 0.6675, 0.8344, 0.003], ["Si", 0.5004, 0.9967, 0.0001], ["Si", 0.668, 0.3301, 0.0007], ["Si", 0.8304, 0.6699, 0.9997], ["Si", 0.8333, 0.165, 0.0012], ["C", 0.1636, 0.6633, 0.0127], ["C", 0.3324, 0.9986, 0.0119], ["C", 0.1682, 0.1682, 0.0128], ["C", 0.3342, 0.5, 0.0138], ["C", 0.4975, 0.8304, 0.0141], ["C", 0.5014, 0.3347, 0.0123], ["C", 0.666, 0.6671, 0.0148], ["C", 0.835, 0.001, 0.0143], ["C", 0.6659, 0.1641, 0.0145], ["C", 0.8343, 0.5015, 0.0123], ["C", 0.9984, 0.8345, 0.0129], ["C", 0.9992, 0.3321, 0.0136], ["Si", 0.1656, 0.6655, 0.0545], ["Si", 0.3329, 0.9997, 0.0543], ["Si", 0.167, 0.1668, 0.0544], ["Si", 0.3336, 0.4999, 0.0549], ["Si", 0.4987, 0.8323, 0.0553], ["Si", 0.4998, 0.3335, 0.0545], ["Si", 0.6664, 0.6664, 0.0556], ["Si", 0.8343, 0.0006, 0.0554], ["Si", 0.6662, 0.1658, 0.0555], ["Si", 0.8343, 0.5009, 0.0546], ["Si", 0.9997, 0.8338, 0.0545], ["Si", 1.0, 0.3333, 0.0551], ["C", 0.1667, 0.5, 0.0689], ["C", 0.3333, 0.8333, 0.0689], ["C", 0.1667, 1.0, 0.0689], ["C", 0.3333, 0.3333, 0.0689], ["C", 0.5, 0.6667, 0.0689], ["C", 0.5, 0.1667, 0.0689], ["C", 0.6667, 0.5, 0.0689], ["C", 0.8333, 0.8333, 0.0689], ["C", 0.6667, 1.0, 0.0689], ["C", 0.8333, 0.3333, 0.0689], ["C", 0.0, 0.6667, 0.0689], ["C", 0.0, 0.1667, 0.0689], ["Si", 0.1667, 0.5, 0.1104], ["Si", 0.3333, 0.8333, 0.1104], ["Si", 0.1667, 1.0, 0.1104], ["Si", 0.3333, 0.3333, 0.1104], ["Si", 0.5, 0.6667, 0.1104], ["Si", 0.5, 0.1667, 0.1104], ["Si", 0.6667, 0.5, 0.1104], ["Si", 0.8333, 0.8333, 0.1104], ["Si", 0.6667, 1.0, 0.1104], ["Si", 0.8333, 0.3333, 0.1104], ["Si", 0.0, 0.6667, 0.1104], ["Si", 0.0, 0.1667, 0.1104], ["C", 0.1667, 0.6667, 0.1242], ["C", 0.3333, 0.0, 0.1242], ["C", 0.1667, 0.1667, 0.1242], ["C", 0.3333, 0.5, 0.1242], ["C", 0.5, 0.8333, 0.1242], ["C", 0.5, 0.3333, 0.1242], ["C", 0.6667, 0.6667, 0.1242], ["C", 0.8333, 0.0, 0.1242], ["C", 0.6667, 0.1667, 0.1242], ["C", 0.8333, 0.5, 0.1242], ["C", 0.0, 0.8333, 0.1242], ["C", 0.0, 0.3333, 0.1242], ["Si", 0.1667, 0.6667, 0.1656], ["Si", 0.3333, 0.0, 0.1656], ["Si", 0.1667, 0.1667, 0.1656], ["Si", 0.3333, 0.5, 0.1656], ["Si", 0.5, 0.8333, 0.1656], ["Si", 0.5, 0.3333, 0.1656], ["Si", 0.6667, 0.6667, 0.1656], ["Si", 0.8333, 0.0, 0.1656], ["Si", 0.6667, 0.1667, 0.1656], ["Si", 0.8333, 0.5, 0.1656], ["Si", 0.0, 0.8333, 0.1656], ["Si", 0.0, 0.3333, 0.1656], ["C", 1.0, 0.5, 0.1792], ["C", 0.1667, 0.8333, 0.1792], ["C", 0.0, 0.0, 0.1792], ["C", 0.1667, 0.3333, 0.1792], ["C", 0.3333, 0.6667, 0.1792], ["C", 0.3333, 0.1667, 0.1792], ["C", 0.5, 0.5, 0.1792], ["C", 0.6667, 0.8333, 0.1792], ["C", 0.5, 1.0, 0.1792], ["C", 0.6667, 0.3333, 0.1792], ["C", 0.8333, 0.6667, 0.1792], ["C", 0.8333, 0.1667, 0.1792], ["Si", 1.0, 0.5, 0.2207], ["Si", 0.1667, 0.8333, 0.2207], ["Si", 0.0, 0.0, 0.2207], ["Si", 0.1667, 0.3333, 0.2207], ["Si", 0.3333, 0.6667, 0.2207], ["Si", 0.3333, 0.1667, 0.2207], ["Si", 0.5, 0.5, 0.2207], ["Si", 0.6667, 0.8333, 0.2207], ["Si", 0.5, 1.0, 0.2207], ["Si", 0.6667, 0.3333, 0.2207], ["Si", 0.8333, 0.6667, 0.2207], ["Si", 0.8333, 0.1667, 0.2207], ["C", 0.1667, 0.6667, 0.2345], ["C", 0.3333, 0.0, 0.2345], ["C", 0.1667, 0.1667, 0.2345], ["C", 0.3333, 0.5, 0.2345], ["C", 0.5, 0.8333, 0.2345], ["C", 0.5, 0.3333, 0.2345], ["C", 0.6667, 0.6667, 0.2345], ["C", 0.8333, 0.0, 0.2345], ["C", 0.6667, 0.1667, 0.2345], ["C", 0.8333, 0.5, 0.2345], ["C", 0.0, 0.8333, 0.2345], ["C", 0.0, 0.3333, 0.2345], ["H", 0.1667, 0.6667, 0.258], ["H", 0.3333, 0.0, 0.258], ["H", 0.1667, 0.1667, 0.258], ["H", 0.3333, 0.5, 0.258], ["H", 0.5, 0.8333, 0.258], ["H", 0.5, 0.3333, 0.258], ["H", 0.6667, 0.6667, 0.258], ["H", 0.8333, 0.0, 0.258], ["H", 0.6667, 0.1667, 0.258], ["H", 0.8333, 0.5, 0.258], ["H", 0.0, 0.8333, 0.258], ["H", 0.0, 0.3333, 0.258], ["O", 0.8257, 0.4552, 0.7984], ["O", 0.0912, 0.8965, 0.9053], ["Al", 0.1084, 0.7116, 0.7222], ["Al", 0.4706, 0.1277, 0.6581], ["O", 0.3773, 0.1807, 0.9049], ["Al", 0.1316, 0.2065, 0.8368], ["O", 0.1688, 0.353, 0.964], ["La", 0.629, 0.645, 0.8596], ["O", 0.6028, 0.4134, 0.8474], ["O", 0.1779, 0.4103, 0.91], ["O", 0.7089, 0.3429, 0.7431], ["La", 0.4802, 0.014, 0.7353], ["O", 0.1552, 0.2085, 0.7632], ["O", 0.9701, 0.4898, 0.6383], ["O", 0.2219, 0.9001, 0.7282], ["O", 0.8203, 0.1577, 0.9645], ["O", 0.1925, 0.3452, 0.6358], ["O", 0.0224, 0.7457, 0.6915], ["O", 0.6739, 0.8408, 0.9665], ["Al", 0.1912, 0.177, 0.6554], ["O", 0.2449, 0.6792, 0.8114], ["O", 0.6998, 0.8547, 0.8126], ["O", 0.6304, 0.8711, 0.9151], ["O", 0.1129, 0.7816, 0.6372], ["O", 0.3303, 0.3298, 0.6742], ["Al", 0.3528, 0.4876, 0.6577], ["O", 0.0697, 0.9288, 0.7833], ["Al", 0.5186, 0.7047, 0.7687], ["Al", 0.2186, 0.1059, 0.7823], ["La", 0.2045, 0.4476, 0.7879], ["O", 0.669, 0.6175, 0.9113], ["O", 0.2771, 0.2079, 0.8159], ["O", 0.8229, 0.6587, 0.6357], ["Al", 0.2799, 0.563, 0.7137], ["O", 0.0158, 0.6016, 0.7511], ["O", 0.5375, 0.2117, 0.6929], ["O", 0.1759, 0.6589, 0.9166], ["Al", 0.8246, 0.3318, 0.6593], ["Al", 0.6712, 0.384, 0.7076], ["O", 0.7384, 0.0471, 0.8585], ["O", 0.8125, 0.4755, 0.6805], ["La", 0.3862, 0.1327, 0.8561], ["La", 0.0541, 0.7161, 0.8104], ["O", 0.4784, 0.5518, 0.7922], ["Al", 0.3783, 0.8164, 0.6709], ["Al", 0.8052, 0.2967, 0.941], ["O", 0.334, 0.1543, 0.6361], ["O", 0.3432, 0.6664, 0.6406], ["Al", 0.9649, 0.2666, 0.7225], ["La", 0.4919, 0.8859, 0.8233], ["Al", 0.1707, 0.9269, 0.6918], ["La", 0.8859, 0.9761, 0.7693], ["La", 0.3112, 0.2707, 0.7219], ["La", 0.5569, 0.3681, 0.9286], ["Al", 0.5991, 0.642, 0.7127], ["Al", 0.6811, 0.6802, 0.6504], ["Al", 0.9556, 0.638, 0.6591], ["O", 0.4586, 0.7016, 0.8574], ["La", 0.7822, 0.0024, 0.6786], ["O", 0.6627, 0.746, 0.7447], ["Al", 0.0563, 0.9308, 0.8697], ["O", 0.3291, 0.9559, 0.6746], ["O", 0.9545, 0.3215, 0.7588], ["O", 0.5146, 0.874, 0.771], ["O", 0.3861, 0.1586, 0.7635], ["O", 0.8092, 0.6745, 0.9636], ["O", 0.9683, 0.1019, 0.8178], ["O", 0.3195, 0.652, 0.9636], ["O", 0.8561, 0.2568, 0.6915], ["O", 0.874, 0.8558, 0.8582], ["O", 0.3396, 0.1758, 0.962], ["Al", 0.8263, 0.9717, 0.8386], ["O", 0.0032, 0.0171, 0.9628], ["O", 0.5384, 0.905, 0.6928], ["O", 0.5022, 0.9987, 0.6366], ["O", 0.158, 0.3802, 0.837], ["O", 0.8294, 0.1846, 0.6371], ["O", 0.1481, 0.3812, 0.7124], ["O", 0.7238, 0.7383, 0.6854], ["O", 0.6818, 0.3195, 0.9649], ["O", 0.234, 0.685, 0.6986], ["O", 0.6501, 0.2952, 0.6377], ["O", 0.4282, 0.5936, 0.691], ["La", 0.9583, 0.6589, 0.9247], ["O", 0.1466, 0.0732, 0.6886], ["Al", 0.6703, 0.9901, 0.9459], ["La", 0.3231, 0.9275, 0.9267], ["O", 0.6813, 0.8304, 0.6348], ["O", 0.4596, 0.97, 0.8788], ["O", 0.5703, 0.4675, 0.7181], ["O", 0.8007, 0.4111, 0.9126], ["O", 0.6983, 0.1335, 0.9183], ["Al", 0.1799, 0.5133, 0.9414], ["Al", 0.6302, 0.9966, 0.89], ["Al", 0.8732, 0.4285, 0.7624], ["O", 0.5155, 0.9878, 0.964], ["O", 0.5197, 0.5283, 0.9633], ["O", 0.3532, 0.6, 0.7482], ["O", 0.126, 0.1226, 0.87], ["O", 0.1487, 0.8191, 0.9632], ["O", 0.5616, 0.16, 0.8208], ["Al", 0.6609, 0.6927, 0.9452], ["O", 0.8912, 0.0765, 0.7243], ["La", 0.7878, 0.3446, 0.8475], ["O", 0.024, 0.0425, 0.6368], ["La", 0.2092, 0.5725, 0.8698], ["La", 0.1525, 0.1749, 0.9272], ["La", 0.5601, 0.3653, 0.7931], ["O", 0.515, 0.5314, 0.636], ["O", 0.9841, 0.5614, 0.8536], ["O", 0.9906, 0.47, 0.9608], ["O", 0.1691, 0.9047, 0.8452]]}, "definitions": "The barrier for holes is the channel's valence edge less the insulator's, and that for electrons is the insulator's conduction edge less the channel's. By our own rule, the glass's valence edge passes over one filled level for every 20 anions, which in oxides usually puts it 0.2 to 0.7 eV under the highest, and with nitrogen can put it further. Its conduction edge passes over up to as many empty levels that are spread over fewer than ten atoms.", "run_times": ["r²SCAN and HSE06 on the channel's crystal (8 atoms): 8 s on 16 vCPUs (Intel Xeon).", "melt, quench and vibrations of the glass with PET-MAD, 6 runs (105 atoms): 1,071 to 1,302 s each on 4 vCPUs (Intel Xeon).", "r²SCAN relaxation of the glass in the DFT code, 6 runs (105 atoms): 210 to 512 s each on 16 vCPUs (AMD EPYC, Intel Xeon).", "levels of the glass in the DFT code, once with HSE06 and twice with dielectric-dependent PBE0, 6 runs (105 atoms): 208 to 375 s each on 16 vCPUs (AMD EPYC).", "melt and quench of the insulator on the channel with PET-MAD, 10 runs (280 atoms): 1,265 to 1,733 s each on 16 vCPUs (AMD EPYC).", "r²SCAN relaxation of the stack in the DFT code, 10 runs (376 atoms): 306 to 637 s each on 16 vCPUs (Intel Xeon)."]}